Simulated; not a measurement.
{"formula": "CsIrZnH6", "space_group": "P312", "property": "Mössbauer parameters", "of": {"nucleus": "193Ir"}, "method": {"name": "r²SCAN", "program": "dft", "known_error": "These runs use's own PAW data, which differ from the ground state's."}, "notes": ["Spin–orbit coupling is left out, which can move the gradients at and beside Ir. In our tests it moved some heavy elements' by next to nothing, and Bi's in Bi₂Se₃ by over half.", "The remaining notes are on the crystal's structure and ground state.", "The gap in r²SCAN is typically 20 to 30% too narrow, by our tests.", "With spin–orbit coupling a gap in r²SCAN is usually too narrow, so it needn't be nearer the real one than the gap without."], "structure": {"cell": {"a": 4.621, "c": 6.574}, "sites": [["Cs", "1a", 0, 0, 0], ["Ir", "1d", "1/3", "2/3", 0.5], ["Zn", "1f", "2/3", "1/3", 0.5], ["H", "6l", 0.0505, 0.3732, 0.3488]], "relaxed_in": "r²SCAN", "starting_structure": "a calculated one from the Alexandria database"}, "values": {"sites": {"Ir": {"isomer_shift_mm_per_s": 0.19, "quadrupole_splitting_mm_per_s": 0.41, "Vzz_1e21_V_per_m2": 2.67, "asymmetry": 0, "Vzz_axis": "along c"}}}, "ground_state": {"method": "r²SCAN", "program": "dft", "energy_above_hull_meV_per_atom": 0, "magnetic_order": "none"}, "notes_on_the_results": {"notes": ["The parameters are for atoms at rest. Velocities are for the γ ray of 73 keV. The splitting has the sign of eQVzz, for the ground level's tabulated quadrupole moment Q of +751 mb (Stone, IAEA, INDC(NDS)-0833, 2021).", "By Löwdin's projections in the DFT code, Ir's d orbitals hold 8.10 electrons, and dxy + dx²−y² − (dxz + dyz)/2 − dz² is +0.04, with z along the axis of Vzz. These counts move charge from anions to cations, so they compare only between sites with like neighbours, and to about 0.03 electron. A positive imbalance makes Vzz more positive, but uneven p orbitals, which aren't counted, often outweigh it.", "The isomer shift is against Ir metal, from the density at the nucleus by a straight line that is fitted to the measured shifts of 7 sites. So few sites make the known error itself unsure, and five of them are complex ions, which we calculated in salts of our own choice."]}, "run_times": {"this_property": ["r²SCAN single point with electric field gradients (9 atoms, 384 k-points): 10 s on 4 vCPUs (Intel Xeon).", "r²SCAN single point (9 atoms, 384 k-points): 7 s on 4 vCPUs (AMD EPYC).", "Together these used 68 vCPU-seconds."]}}